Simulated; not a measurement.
{"molecule": "V(OMe)2", "what": "The cross section and rate for the ionisation of dimethoxovanadium by electrons, with its polarisability, in the gas", "formula": "C2H6O2V", "ligands": {"OMe": "methoxo"}, "about": "Each species is calculated as one molecule in vacuum, in its lowest form found. Molecules are chosen to fill series, and some have never been made.", "series": ["The ions of M(OMe)2, in the gas", "The ions of VX2, in the gas", "The ions of V(OMe)ₙ, in the gas"], "method": {"structure": "The lowest form found of the neutral, a quartet, from starts that the learned potential OrbMol-v2 proposed. It was relaxed in ωB97X-D3(BJ), in PySCF.", "cross_section": "The binary-encounter-Bethe (BEB) model of Kim and Rudd (Phys. Rev. A 50, 3954), a formula with no fitted constant, on the binding and kinetic energies of Hartree–Fock orbitals from PySCF 2.15.1. Those are in def2-TZVP. The level with the largest share (98%) of the orbital that ωB97X-D3(BJ)'s ion lacks is moved to ωB97M-V's vertical ionisation energy, as is any that lies above that, and the others keep Hartree–Fock's energies, which are often too deep. The rates depend strongly on those levels, so they're rougher than the peak. It's the total over all the ions that a collision gives, but leaves out excitation followed by autoionisation. Orbitals of like energies are listed together. Atoms beyond Ne have that basis uncontracted, and SBKJC core potentials, after Huo and Kim (Chem. Phys. Lett. 319, 576). Ionisation from those cores is left out.", "on_G₀W₀'s_levels": "The same sum, on ωB97X-D3(BJ)'s orbitals in that basis, with their binding energies from PySCF's G₀W₀ (density-fitted, by analytic continuation), and with no level moved. Each estimates a band of the photoelectron spectrum, without spin–orbit coupling, though beyond about 20 eV a real band often breaks up into satellites. Levels that DFT puts deeper than 40 eV only keep DFT's energies, and are marked so. A level's make-up is Löwdin's, in the free atoms' orbitals. Each spin has levels of its own, which only roughly stand for the ion's multiplets.", "dipole_and_polarisability": "ωB97M-V without its VV10 term, in PySCF, with all electrons in x2c-TZVPPall and diffuse functions. The polarisability is the electronic part alone, from the dipole in small static fields."}, "checks_against_measurements": ["On 1 measured peak cross section of a transition metal's compound, BEB on Hartree–Fock's levels is off by 0.30 Å² (2.0%), but that is too few to judge. BEB on G₀W₀'s levels is off by 9.7%.", "The rates, and the cross sections away from the peak, aren't checked.", "On 23 measured first photoelectron bands of transition metals' compounds (mostly closed shells), G₀W₀ is off by a mean of 0.25 eV (2.6%) and at most 0.7 eV, which passes the limit of 5% that was set beforehand. Their deeper levels aren't checked.", "On 16 measured polarisabilities (of hydrides, halides, three metallocenes and OsO4), ωB97M-V is off by a mean of 0.31 Å³ (3.6%), which passes the limit of 6% that was set beforehand, as do its trends. It had no case like this one, so this counts as unchecked."], "vertical_ionisation_energy_eV": {"ωB97M-V": 7.27, "PBE0-D3(BJ)": 7.25, "r²SCAN-D4": 7.26, "B2GP-PLYP-D3(BJ)": 7.17, "CCSD(T)": 7.3}, "Hartree–Fock_orbitals_[binding_eV,kinetic_eV,electrons]": [[9.4, 79.3, 1, "moved to the ionisation energy"], [11.2, 51.3, 2], [11.6, 51.4, 4], [11.9, 50.6, 2], [12.0, 124.3, 2], [15.7, 57.4, 2], [16.3, 33.8, 8], [17.0, 52.1, 1], [17.5, 56.9, 1], [24.1, 44.5, 2], [24.5, 44.1, 2], [34.9, 71.6, 3], [35.5, 71.6, 1], [50.3, 74.2, 2], [52.7, 72.0, 1], [57.0, 74.2, 1], [58.2, 74.2, 2], [84.2, 40.7, 1], [89.7, 40.9, 1], [306.3, 436.0, 4], [558.2, 794.4, 4]], "BEB_cross_section_Å²": {"8 eV": 0.0514, "10 eV": 0.199, "12 eV": 0.45, "15 eV": 1.57, "20 eV": 3.92, "30 eV": 7.68, "50 eV": 11.1, "70 eV": 12.1, "100 eV": 12.2, "200 eV": 10.2, "500 eV": 6.29, "1000 eV": 3.89}, "its_peak": {"eV": 86, "Å²": 12.3}, "BEB_rate_coefficient_for_Maxwellian_electrons_m³_per_s": {"kT = 2 eV": {"value": 3.4e-16, "with_the_methods'_highest_and_lowest_ionisation_energies": [3.4e-16, 3.6e-16]}, "kT = 3 eV": {"value": 2.4e-15, "with_the_methods'_highest_and_lowest_ionisation_energies": [2.4e-15, 2.4e-15]}, "kT = 5 eV": {"value": 1.5e-14, "with_the_methods'_highest_and_lowest_ionisation_energies": [1.5e-14, 1.5e-14]}, "kT = 10 eV": {"value": 7.8e-14, "with_the_methods'_highest_and_lowest_ionisation_energies": [7.8e-14, 7.8e-14]}}, "on_G₀W₀'s_levels": {"G₀W₀_levels_[binding_eV,kinetic_eV,electrons,make-up]": [[7.4, 74.1, 1, "53% V 3d, 41% V 4s"], [8.0, 122.3, 2, "99% V 3d"], [10.3, 55.0, 4, "76% O 2p"], [10.9, 55.2, 4, "59% O 2p"], [14.6, 60.2, 2, "63% O 2p"], [15.3, 33.0, 8, "49% C 2p, 24% H 1s"], [15.9, 55.6, 2, "50% O 2p, 23% C 2p"], [21.8, 46.5, 4, "36% C 2s, 31% H 1s"], [30.0, 71.7, 4, "65% O 2s"], [45.2, 73.7, 2, "100% V 3p", "DFT's"], [47.0, 71.9, 1, "96% V 3p", "DFT's"], [48.9, 73.9, 3, "99% V 3p", "DFT's"], [73.5, 40.4, 1, "98% V 3s", "DFT's"], [76.3, 40.7, 1, "98% V 3s", "DFT's"], [280.4, 435.6, 4, "99% C 1s", "DFT's"], [522.3, 793.8, 4, "100% O 1s", "DFT's"]], "BEB_cross_section_Å²": {"8 eV": 0.0418, "10 eV": 0.351, "12 eV": 1.12, "15 eV": 2.49, "20 eV": 5.43, "30 eV": 9.61, "50 eV": 13.2, "70 eV": 14.3, "100 eV": 14.2, "200 eV": 11.8, "500 eV": 7.2, "1000 eV": 4.44}, "its_peak": {"eV": 82, "Å²": 14.4}, "BEB_rate_coefficient_for_Maxwellian_electrons_m³_per_s": {"kT = 2 eV": 5.9e-16, "kT = 3 eV": 3.8e-15, "kT = 5 eV": 2.1e-14, "kT = 10 eV": 1e-13}, "agreement": "Its first level, at 7.41 eV, is 2% above ωB97M-V's vertical ionisation energy. Its peak is 17% above that on Hartree–Fock's levels, and its rate at kT = 3 eV is 60% above theirs."}, "in_ωB97M-V": {"dipole_moment_D": 0.02, "mean_polarisability_Å³": 11.2}, "atoms_in_ωB97X-D3(BJ)_Å": "V 0.000 0.000 0.000; C 2.504 -0.803 -1.778; O 1.406 -0.449 -0.996; H 2.271 -0.690 -2.843; H 3.365 -0.167 -1.544; H 2.786 -1.847 -1.597; C -2.528 0.752 1.767; O -1.414 0.432 0.992; H -2.376 1.706 2.285; H -2.709 -0.024 2.519; H -3.422 0.840 1.139", "run_times": ["ωB97X-D3(BJ) relaxations of a neutral species, with its vibrations, and its single points in four functionals and with spin–orbit coupling, and its ions at that structure, its Hartree–Fock orbitals and its dipole in small fields, in PySCF (11 atoms): 1,051 s on 4 vCPUs (AMD EPYC).", "ωB97X-D3(BJ) single points of a neutral and its cation, with the neutral's Hartree–Fock orbitals and G0W0 levels, in PySCF (11 atoms): 107 s on 4 vCPUs (AMD EPYC)."]}